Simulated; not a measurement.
{"formula": "Pu3BrCl7", "space_group": "P3m1", "property": "electric field gradients and quadrupole couplings", "method": {"name": "r²SCAN+rVV10", "program": "dft", "known_error": "In our tests on 74 crystals, none a known magnet or with a U, 83 quadrupole couplings lay typically 10% from the measured ones, but small ones can be far off, and in four salts with nearly degenerate d orbitals Fe's Mössbauer splittings were mostly 1.6 to 3 times too large."}, "notes": ["The gradients are for atoms at rest. Vzz is the tensor's principal value of largest size. A coupling is the size of eQVzz/h, for the isotope's tabulated quadrupole moment Q (Stone, IAEA, INDC(NDS)-0833, 2021). A site's number counts its element's sites in the structure's order.", "Spin–orbit coupling is left out, which can move the gradients at and beside Pu. In our tests it moved some heavy elements' by next to nothing, and Bi's in Bi₂Se₃ by over half.", "The remaining notes are on the crystal's structure and ground state.", "A partly filled 5f shell has several states in r²SCAN, and a calculation can end in one that is up to 0.1 eV per atom above the lowest, with another gap and another ranking of the magnetic orders. In our tests, r²SCAN's volumes for metals with moments on plutonium ran from 6% too small to 10% too large. In our tests, r²SCAN put plutonium's dihalides, Pu₂Cl₅ and Pu₂Br₅ 50 to 150 meV per atom below mixtures of the metal and the trihalide. That is doubtful, since a study of the phase diagram of Pu and PuCl₃ found no lower chloride (Los Alamos report LADC-5728).", "The ground state's moments on plutonium are the spins alone, without the orbital moments that spin–orbit coupling brings. The real moments on plutonium, and their order, may be quite different, and in many such metals they vanish.", "Without a U, r²SCAN+rVV10 can turn an insulating oxide or halide with moments into a metal.", "r²SCAN+rVV10 can give a metal moments that are too large, or that the real one lacks, and can choose the wrong order."], "caution": "Some of these results are doubtful; see the notes after them.", "values": {"sites": {"Pu": {"Vzz_1e21_V_per_m2": null}, "Br": {"Vzz_1e21_V_per_m2": -2.31, "asymmetry": 0.13, "isotope": "79Br", "quadrupole_coupling_size_MHz": 17.3, "highest_NQR_line_MHz": 8.66}, "Cl1": {"Vzz_1e21_V_per_m2": -1.89, "asymmetry": 0.07, "Vzz_axis": "along c", "isotope": "35Cl", "quadrupole_coupling_size_MHz": 3.73, "highest_NQR_line_MHz": 1.87}, "Cl2": {"Vzz_1e21_V_per_m2": -4.76, "asymmetry": 0.37, "Vzz_axis": "at 88° to its shortest bond (to Pu)", "isotope": "35Cl", "quadrupole_coupling_size_MHz": 9.4, "highest_NQR_line_MHz": 4.81}, "Cl3": {"Vzz_1e21_V_per_m2": -4.52, "asymmetry": 0.51, "Vzz_axis": "at 90° to its shortest bond (to Pu)", "isotope": "35Cl", "quadrupole_coupling_size_MHz": 8.94, "highest_NQR_line_MHz": 4.66}}}, "structure": {"cell": {"a": 8.44, "c": 5.893}, "sites": [["Pu", "3d", 0.1682, 0.8318, 0], ["Br", "1a", 0, 0, 0.2831], ["Cl", "1b", "1/3", "2/3", 0.7487], ["Cl", "3d", 0.4867, 0.5133, 0.2457], ["Cl", "3d", 0.843, 0.157, 0.7678]], "relaxed_in": "r²SCAN+rVV10", "starting_structure": "a calculated one from the Alexandria database"}, "ground_state": {"method": "r²SCAN+rVV10", "program": "dft", "energy_above_hull_meV_per_atom": 126, "magnetic_order": "ferromagnetic", "kind_of_order_is_decided_in_this_method": false}, "notes_on_the_results": {"notes": ["In 10²¹ V/m², Vzz comes out as +32.1 (asymmetry 0.09) at Pu. That isn't given as a value, since the f shell may be partly filled, and this calculation can't be relied on for which of its orbitals are filled.", "By Löwdin's projections, Cl1's p orbital along the axis of Vzz holds 1.79 electrons, and the two across it 1.76 each on average; Cl2's p orbital along the axis of Vzz holds 1.84 electrons, and the two across it 1.76 each on average; Cl3's p orbital along the axis of Vzz holds 1.84 electrons, and the two across it 1.77 each on average. These counts move charge from anions to cations, so they compare only between sites with like neighbours, and to about 0.03 electron. In our tests an imbalance of under 0.2 electron followed the gradient poorly.", "At Br, a coarser mesh of k-points may change the gradient by up to a quarter, or by 0.04 × 10²¹ V/m² where it is small.", "The gradients are those of the magnetic state, whose order, uneven filling of the orbitals or slight distortion can give a site a gradient or an asymmetry that the structure's symmetry forbids. Where it makes a site's atoms differ, the largest is given. Vzz runs from −4.76 to −4.00 at Cl2, from −4.52 to −3.87 at Cl3 and from +21.2 to +32.1 at Pu. An NQR line leaves out the hyperfine field of that order, which would split it.", "The remaining notes are on the crystal's structure and ground state.", "The magnetic order is undecided, since the lowest states are too close to rank with confidence.", "A distortion to a lower symmetry strains the crystal by up to 1.0% and shifts atoms by up to 0.04 Å, which is averaged out in the structure that is given.", "The ground state's Fermi level lies less than 0.1 eV above a gap of about 0.6 eV, with 1 electron between them for every 11 atoms. DFT can miss strong correlation in the 5f bands of plutonium, so the real states at the Fermi level may be quite different."]}, "run_times": {"this_property": ["r²SCAN+rVV10 single point with electric field gradients, 2 runs (22 atoms, spin-polarised): 24 min (144 k-points) and 41 min (288 k-points) on 16 vCPUs (Intel Xeon).", "r²SCAN+rVV10 single point (22 atoms, 144 k-points, spin-polarised): 17 min on 32 vCPUs (Intel Xeon).", "Together these used 26 vCPU-hours."]}}